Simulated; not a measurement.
{"formula": "C5H6O3", "space_group": "P2_12_12_1", "property": "band gap", "method": {"name": "HSE06, without phonons or spin–orbit coupling, but for the values that name the coupling", "program": "dft", "known_error": "In our tests on crystals of molecules or rare-gas atoms, HSE06's gap was 2 to 4.6 eV narrower than our G₀W₀'s and 3.8 narrower than one measured band gap, though 0.3 above one edge of absorption."}, "notes": ["HSE06's band edges were sought on its k-mesh, at points where the ground state's bands lie at or near their edges, and where its own levels pointed to a narrower gap. So a place that symmetry doesn't fix is usually taken from those bands, and is only rough.", "Coordinates of k are in the reciprocal axes of the conventional cell."], "caution": "The crystal's structure or ground state is in some doubt; see the notes after the results.", "structure": {"cell": {"a": 5.07, "b": 6.885, "c": 13.796}, "sites": [["C", "4a", 0.1207, 0.051, 0.0122], ["C", "4a", 0.0681, 0.1181, 0.6245], ["C", "4a", 0.0963, 0.9483, 0.6939], ["C", "4a", 0.1525, 0.1611, 0.1813], ["C", "4a", 0.1203, 0.0499, 0.5216], ["H", "4a", 0.0627, 0.3428, 0.8179], ["H", "4a", -0.0308, 0.9463, 0.4981], ["H", "4a", 0.0865, 0.9922, 0.7698], ["H", "4a", 0.1299, 0.6777, 0.8691], ["H", "4a", 0.1187, 0.1669, 0.4682], ["H", "4a", 0.2056, 0.2334, 0.6442], ["O", "4a", 0.0169, 0.1385, 0.0938], ["O", "4a", 0.0097, 0.5639, 0.5605], ["O", "4a", 0.0524, 0.269, 0.2387]], "relaxed_in": "r²SCAN+rVV10", "starting_structure": "a measured one from the Crystallography Open Database"}, "values": {"band_gap_eV": 6.26, "gap_type": "indirect", "valence_top_at": "Γ", "conduction_bottom_at": "near k = (0.38, 0, 0)", "least_direct_gap_eV": 6.33, "least_direct_gap_at": "Γ", "band_gap_with_spin_orbit_eV": 6.26}, "ground_state": {"method": "r²SCAN+rVV10", "program": "dft", "energy_above_hull_meV_per_atom": 186, "band_gap_eV": 4.85, "magnetic_order": "none"}, "notes_on_the_results": {"notes": ["Spin–orbit coupling doesn't change the gap in r²SCAN on this structure, and so is taken not to change HSE06's.", "The remaining notes are on the crystal's structure and ground state.", "The crystal's relaxation moved far from the starting structure.", "Its volume ends 10% smaller and its cell's b ends 8% shorter than in the measured structure from which it began. The calculation leaves out thermal and zero-point expansion.", "Learned potentials relaxed some other structures of this formula and put them higher, and DFT didn't calculate them, so one may still be lower."]}, "run_times": {"this_property": ["HSE06 single point with band energies (56 atoms, 18 k-points, bands at 7 k-points): 44 s on 16 vCPUs (Intel Xeon).", "r²SCAN single point (56 atoms, 24 k-points): 30 s on 4 vCPUs (Intel Xeon).", "r²SCAN single point (56 atoms, 80 k-points): 25 s on 16 vCPUs (Intel Xeon).", "r²SCAN single point with band energies, 2 runs (56 atoms, 24 k-points): 16 s (bands at 15 k-points) and 51 s (bands at 69 k-points) on 16 vCPUs (Intel Xeon).", "r²SCAN+SOC single point with band energies (56 atoms, 24 k-points, with a search for the band edges over many further k-points): 3.2 min on 16 vCPUs (Intel Xeon).", "Together these used 89 vCPU-minutes.", "Of these, the runs added for a study of the band edges with spin–orbit coupling (methods run: r²SCAN, r²SCAN+SOC) used 77 vCPU-minutes.", "A calculation may also rest on runs that weren't added for it."]}}